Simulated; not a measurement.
{"formula": "Sr5In3", "space_group": "I4/mcm", "property": "phonon spectrum", "method": {"name": "harmonic phonons by finite displacements in r²SCAN", "program": "The DFT code for the forces and phonopy 4.13 for the interpolation, with our own scripts for the force constants and sums"}, "notes": ["The force constants are from frozen waves at 4 distinct wavevectors, on a superlattice that is at least 17 Å across.", "The electrons are smeared by 0.15 eV, which weakens any anomaly that comes from the Fermi surface.", "The zone's boundary is listed only where a wave doubles the cell.", "The k-points can move a metal's low modes far: in our tests a denser mesh raised one by half in one metal, and made a large imaginary one real in another.", "The spectrum is that of this magnetic state, and weak moments that the real metal lacks could hide an instability.", "The dispersion's lines are in the reciprocal axes of the conventional cell, and run from Γ up to the wave that doubles the primitive cell. A point with * is interpolated, which is least sure for the lowest branches, and can make a real mode imaginary.", "r²SCAN can invent an imaginary mode in a magnetic metal: in our test it gave a stable ferromagnet (hcp Co) a large one, in two programs.", "A negative frequency is an imaginary one.", "Wavevectors q are in the reciprocal axes of the conventional cell."], "caution": "Some of these results are doubtful; see the notes after them.", "structure": {"cell": {"a": 8.778, "c": 16.511}, "sites": [["Sr", "4c", 0, 0, 0], ["Sr", "16l", 0.1772, 0.6772, 0.1446], ["In", "4a", 0, 0, 0.25], ["In", "8h", 0.3865, 0.8865, 0]], "relaxed_in": "r²SCAN", "starting_structure": "a measured one from the Crystallography Open Database"}, "values": {"has_imaginary_modes": null, "most_imaginary_frequency_cm-1": null, "most_imaginary_at": null, "highest_frequency_cm-1": null, "optical_frequencies_at_gamma_cm-1": null, "frequencies_at_zone_boundary_cm-1": null, "dispersion_cm-1": null, "density_of_states": null, "mean_frequency_cm-1": null, "zero_point_energy_meV_per_atom": null, "vibrational_entropy_J_per_K_mol_atoms": null, "isochoric_heat_capacity_J_per_K_mol_atoms": null}, "ground_state": {"method": "r²SCAN", "program": "dft", "energy_above_hull_meV_per_atom": 9, "magnetic_order": "ferromagnetic", "kind_of_order_is_decided_in_this_method": false}, "notes_on_the_results": {"notes": ["Harmonic force constants are symmetric, but those from this crystal's frozen waves depart from that by up to 0.63 eV/Å², where under 0.01 is usual. So the waves' forces are unsound, perhaps because the electrons didn't keep one state as the atoms moved, and they don't show whether the crystal would distort. None of the spectrum's numbers counts as a value.", "The imaginary modes weren't calculated again with more k-points, although too few can make one where the bands are steep.", "There are imaginary modes at 4 of the 4 wavevectors that were calculated. The lowest calculated mode is 144i cm⁻¹ at the zone-boundary point q = (0, 0, 1). It has 55% of its kinetic energy on In and 45% on Sr, and moves the atoms mostly perpendicular to c. In moves furthest.", "The sums over the modes don't count as values, since they need every mode to be real. With every imaginary mode, which is 3.9% of all, taken as a real one of the same size, the sums over the zone give a mean frequency of 78 cm⁻¹, a zero-point energy of 14.4 meV per atom, and at 298 K an entropy of 51.7 and a heat capacity of 24.6 J/(K·mol of atoms). The lowest gap in the spectrum runs from 119 to 145 cm⁻¹.", "The forces are those of its calculated ferromagnetic order at 0 K.", "The remaining notes are on the crystal's structure and ground state.", "The magnetic order is undecided, since a rougher run with opposed spins, which are slight within the atomic spheres, ended near or below parallel spins and wasn't followed up. DFT often gives a metal weak moments that the real one lacks, so this one's may not be real."], "on_the_method": {"known_error": "This calculation's forces are unsound, so the errors that the method had in our tests don't apply to it."}}, "run_times": {"this_property": ["r²SCAN single point, 36 runs (spin-polarised): from 47 s (16 atoms, 128 k-points) to 35 min (32 atoms, 64 k-points) on 16 vCPUs (AMD EPYC), summing to 11 h.", "phonopy, phonon spectrum and thermal properties from given force constants (16 atoms): 2 s on 4 vCPUs (AMD EPYC).", "phonopy, phonon density of states from given force constants (16 atoms): 2 s on 4 vCPUs (AMD EPYC).", "phonopy, phonon dispersion from given force constants (16 atoms): 2 s on 4 vCPUs (AMD EPYC).", "Together these used 175 vCPU-hours."]}}